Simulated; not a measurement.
{"formula": "Hf2FeGa", "space_group": "P4/mmm", "property": "Bader charges", "method": {"name": "r²SCAN, with Bader's analysis of the density", "program": "our DFT code", "known_error": "In our tests on over 100 crystals, our DFT code's and VASP's mean charges of an element differed by 0.01 e in the median, and by about 0.3 e at most, in perchlorates, where our DFT code's match a calculation with all the electrons."}, "notes": ["A Bader charge is not an oxidation state: in a salt it's usually smaller, and in an alloy it also counts how the atoms share the space.", "Our own script averages the atoms' charges, and gives any maximum of the density on a bond between two like atoms of a non-metal or metalloid to those atoms.", "Electrons between the atoms, as in an electride, count as an atom's unless the density has a maximum there.", "The values leave out spin–orbit coupling.", "The remaining notes are on the crystal's structure and ground state.", "r²SCAN puts the magnetic metals Cr, Fe and Co too low in energy beside many of their compounds, so one that has been made can seem unstable, most of all where that element is among its competing phases.", "r²SCAN can give a metal moments that are too large, or that the real one lacks, and can choose the wrong order."], "values": {"mean_charges_e": {"Hf": 1.17, "Fe": -1.16, "Ga": -1.19}, "mean_basin_volumes_Å3": {"Hf": 15.3, "Fe": 17.4, "Ga": 20.4}}, "structure": {"cell": {"a": 3.258, "c": 6.442}, "sites": [["Hf", "2g", 0, 0, 0.2339], ["Fe", "1c", 0.5, 0.5, 0], ["Ga", "1d", 0.5, 0.5, 0.5]], "relaxed_in": "r²SCAN", "starting_structure": "a calculated one from the Alexandria database"}, "ground_state": {"method": "r²SCAN", "program": "our DFT code", "energy_above_hull_meV_per_atom": 101, "magnetic_order": "antiferromagnetic"}, "run_times": {"this_property": ["Our DFT code, r²SCAN single point with Bader charges (8 atoms, 1,536 k-points, spin-polarised): 52 s on 16 vCPUs (Intel Xeon)."]}}